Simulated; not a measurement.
{"formula": "CaZrCu2", "space_group": "P4/mmm", "property": "optical response and colour of a metal", "method": {"name": "r²SCAN", "program": "dft", "known_error": "In our tests on 21 metals, its reflectance near 633 nm missed the measured one by 4 percentage points in the median, but by 19 to 28 in copper, TiN and AuAl₂, and in an earlier test by 38 in VN."}, "notes": ["The spectrum is that of independent particles, without local fields or spin–orbit coupling. The free electrons' damping isn't calculated, but taken as 0.1 eV. The transitions between bands are smeared by 0.1 eV, and their lifetimes, which would smooth peaks and dips, are left out.", "A reflectance is a flat surface's at normal incidence, and the colour is that of its mirror reflection in daylight. They and ε are means over polarisations. The film is free-standing and has that mean ε, and the sunlight is AM1.5G. The sphere is far smaller than the wavelength, and a value for a range is a mean over photon energy.", "r²SCAN puts the filled d bands of Cu too high, so any transitions from them begin too low, in a true metal by some tenths of an eV. These are the figures of the magnetic order that is given, and can change much with that order. The plasma energy and colour can be far off if the moments are false.", "The lowest plasmon is taken as the first energy at which ε₁ rises through zero with an ε₂ under 2, or under 5 if that zero is sharp. The strongest peak of energy loss can lie far higher. Over 8 eV ε₁ often grazes zero, so the plasmon can be many eV wide, and another zero could have counted. Its energy hasn't been tested against measurement."], "caution": "The crystal's structure or ground state is in some doubt; see the notes after the results.", "values": {"unscreened_plasma_energy_of_free_electrons_eV": 3.88, "least_unscreened_plasma_energy_over_polarisations_eV": 2.09, "polarisation_of_plasmon_and_onset": "across c", "lowest_plasmon_eV": 12.41, "interband_onset_eV": null, "reflectance_percent": {"450 nm": 40, "550 nm": 47, "633 nm": 50, "650 nm": 49}, "permittivity_at_633_nm": {"ε1": -1.3, "ε2": 14}, "interband_ε2": {"0.5 eV": 62, "0.75 eV": 30, "1 eV": 27, "1.25 eV": 15, "1.5 eV": 11, "2 eV": 14, "3 eV": 8.0, "5 eV": 7.9}, "plasmonic_quality_−ε1/ε2_at_633_nm": 0.09, "colour_CIELAB": {"L*": 75, "a*": 2, "b*": 8, "C*": 8}, "sunlight_absorbed_by_an_opaque_piece_percent": 45, "daylight_through_a_10_nm_film_percent": 37, "width_of_hyperbolic_range_eV": 0.0, "absorption_of_a_small_sphere_in_water_um2_per_um3": {"400 to 700 nm": 23, "700 to 1350 nm": 8.1}, "mean_interband_ε2_from_800_to_2500_nm": 26}, "structure": {"cell": {"a": 3.363, "c": 6.919}, "sites": [["Ca", "1a", 0, 0, 0], ["Zr", "1b", 0, 0, 0.5], ["Cu", "2h", 0.5, 0.5, 0.2993]], "relaxed_in": "r²SCAN", "starting_structure": "a calculated one from the Alexandria database"}, "ground_state": {"method": "r²SCAN", "program": "dft", "energy_above_hull_meV_per_atom": 77, "magnetic_order": "antiferromagnetic", "kind_of_order_is_decided_in_this_method": false}, "notes_on_the_results": {"notes": ["The free electrons' plasma energy is 3.88 eV (4.5 across c and 2.1 along c). The plasmon is given for light polarised across c, where the crystal conducts best. That polarisation's ε₁ first rises through zero at 3.13 eV, but with an ε₂ of 7.7 that is too damped to count as a plasmon. The lowest zero that is sharp, or has little loss, is the plasmon at 12.41 eV.", "For light polarised across c, the ε₂ of the transitions between bands is already over 1 at 0.3 eV, the lowest energy that is looked at, so no onset is given. A clear window, in which it stays under 1 just above the plasmon, is looked for only where the plasmon lies under 5 eV.", "The absorption of a small sphere of it in water has no strong, clear peak between 0.5 and 5 eV, but rises to 56 μm² per μm³ by 5 eV. The sphere's plasmon needs ε₁ near −3.5 and a small ε₂.", "From 2.45 eV to 3.12 eV, ε₁ is negative for one polarisation and positive for another, and that is the widest of several such stretches. But to count as hyperbolic it has to be larger in size than ε₂ in both, and no such range is 0.05 eV wide. Within that stretch it comes nearest at 2.84 eV, where ε is −1.6 + 8.8i across c and 3.3 + 7.6i along c.", "The remaining notes are on the crystal's structure and ground state.", "The magnetic order is undecided, since the lowest states are too close to rank with confidence. DFT often gives a metal weak moments that the real one lacks, so this one's may not be real."]}, "run_times": {"this_property": ["r²SCAN single point with independent-particle optics (8 atoms, 1,350 k-points, 129 bands, k·p interpolation between the k-points, spin-polarised): 87 s on 16 vCPUs (Intel Xeon)."]}}